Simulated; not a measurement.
{"formula": "CsAu3Si", "space_group": "C2/m", "property": "Bader charges", "method": {"name": "r²SCAN, with Bader's analysis of the density", "program": "our DFT code", "known_error": "In our tests on over 100 crystals, our DFT code's and VASP's mean charges of an element differed by 0.01 e in the median, and by about 0.3 e at most, in perchlorates, where our DFT code's match a calculation with all the electrons."}, "notes": ["Sites are numbered by element in the order of the structure's list, and are given only where an element's atoms differ by 0.05 e or more.", "A Bader charge is not an oxidation state: in a salt it's usually smaller, and in an alloy it also counts how the atoms share the space.", "Our own script averages the atoms' charges, and gives any maximum of the density on a bond between two like atoms of a non-metal or metalloid to those atoms.", "Electrons between the atoms, as in an electride, count as an atom's unless the density has a maximum there.", "The values leave out spin–orbit coupling."], "values": {"mean_charges_e": {"Cs": 0.79, "Au": -0.56, "Si": 0.9}, "charges_of_unlike_sites_e": {"Au1": -0.56, "Au2": -0.87, "Au3": -0.49}, "mean_basin_volumes_Å3": {"Cs": 36.6, "Au": 27.8, "Si": 13.5}}, "structure": {"cell": {"a": 11.372, "b": 7.405, "c": 7.539, "beta": 122.66}, "sites": [["Cs", "4i", 0.3278, 0, 0.4958], ["Au", "2a", 0, 0, 0], ["Au", "2c", 0, 0, 0.5], ["Au", "8j", 0.1279, 0.3145, 0.0032], ["Si", "4i", 0.1611, 0, 0.8757]], "relaxed_in": "r²SCAN", "starting_structure": "a calculated one from the Open Quantum Materials Database"}, "ground_state": {"method": "r²SCAN", "program": "our DFT code", "energy_above_hull_meV_per_atom": 2, "magnetic_order": "none"}, "run_times": {"this_property": ["Our DFT code, r²SCAN single point with Bader charges (10 atoms, 336 k-points): 21 s on 16 vCPUs (Intel Xeon)."]}}